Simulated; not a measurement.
{"material": "P4/nmm LaOF(100) on Pm-3m NiAl(110)", "what": "A dielectric film's permittivity, and the inverse capacitance of its ideal interface, calculated in r²SCAN+rVV10", "check_against_measurements": "The interface capacitance from this method failed its check against measurements, so it is only an ideal, abrupt interface's and shouldn't be taken for a real device's. On six measured capacitors it did worse than guessing, being about 60 m²/F too low for two of amorphous Al₂O₃, for which sapphire stood in, and from 7 too low to 9 too high for the others. The permittivities were far better than guessing, but also missed the bars that were set beforehand: the static one through a few crystals with soft modes, and the electronic one narrowly.", "cell": {"method": "Both lattices are from r²SCAN+rVV10 in VASP, and the electrode is strained to fit the film. This is the pair's smallest fit, whose faces needn't be those that would grow. The learned potential PET-MAD, with D3's dispersion, relaxed 32 placings and chose the endings and how the two lie. r²SCAN+rVV10 in our DFT code then relaxed the stack to 0.01 eV/Å, within any symmetry that it nearly had, and with the electrode's last 3 Å held where that potential left it. The DFT runs have no spin. It wasn't searched for unstable modes, and nothing tests whether the two would react.", "film": {"bulk_lattice_lengths_A": [4.059, 4.059, 5.797], "atoms": 33, "thickness_between_outer_atoms_A": 20.5, "plane_at_the_interface_before_relaxing": "1 La and 1 O and 1 F"}, "electrode": {"bulk_lattice_lengths_A": [2.857, 2.857, 2.857], "atoms": 20, "thickness_between_outer_atoms_A": 8.6, "plane_at_the_interface_before_relaxing": "2 Ni and 2 Al", "strain_in_the_plane": "+1.5% and +0.4%"}, "shortest_distance_across": "1.85 Å, from the electrode's Al to the film's O"}, "definitions": "The permittivity is along the film's normal. For a film of thickness t, 1/C per area is t/(ε ε₀) plus this one interface's inverse capacitance, and a capacitor's other interface adds its own. t counts from where the film would begin if all its atoms had the density of its middle, and each Å by which that plane is moved into the film adds 11.29/ε m²/F. A negative value only means that the film acts thinner than t. The added oxide thickness is the same quantity in Å of SiO₂. The electrode's imperfect screening is included. A small part of that, the Fermi level's rise within its bands, was worked out from its levels outside the program. Here t counts from 1.03 Å above the electrode's highest atom. Our DFT code's own output counts t from the input's dielectric_boundary, midway between the two sides, and lacks that small part, so it prints another value.", "with_relaxed_ions": {"method": "r²SCAN+rVV10, on 7×5 k-points with 0.15 eV of Gaussian smearing. A charged sheet over the film draws in 3×10¹² electrons per cm², and the values come from a straight line through the potential's change in the film. The ions relax in its field, at 0 K, with the film free along its normal and in shear but clamped in its plane. Constant forces cancel those that the first relaxation left.", "program": "Our DFT code (PAW, 500 eV)", "known_error": "The permittivity was a median of 4% from measurements at room temperature, on 39 crystals, but four of the five measured above 30 came out 18 to 110% too high. The inverse capacitance failed its check, and in trials on about 40 stacks a thicker film, a tighter relaxation or an electrode's finer k-mesh moved it by up to 0.8 m²/F, but for one that then fell into another structure.", "errors_from_the_lines_bend_and_any_leak_alone": {"permittivity": 0.02, "inverse_capacitance_m2_per_F": 0.009}, "static_permittivity": 15.0, "inverse_interface_capacitance_m2_per_F": 1.1, "added_oxide_thickness_A": 0.4}, "with_frozen_ions": {"method": "r²SCAN+rVV10, on 7×5 k-points with 0.15 eV of Gaussian smearing. A charged sheet over the film draws in 3×10¹² electrons per cm², and the values come from a straight line through the potential's change in the film. The ions are frozen.", "program": "Our DFT code (PAW, 500 eV)", "known_error": "The permittivity was 5% too high on average, against 36 measured crystals. This inverse capacitance wasn't compared with measurements. A k-mesh twice as fine moved it by up to 0.3 m²/F on ten electrodes. VASP repeated it within 0.5 on five of the six stacks that had a value in both codes.", "errors_from_the_lines_bend_and_any_leak_alone": {"permittivity": 0.002, "inverse_capacitance_m2_per_F": 0.02}, "electronic_permittivity": 3.55, "inverse_interface_capacitance_m2_per_F": 0.9, "added_oxide_thickness_A": 0.3}, "bulk_crystal": {"method": "The dielectric response of the film's bulk crystal in r²SCAN+rVV10, along the film's normal, at 0 K and in a fixed cell", "program": "our DFT code", "known_error": "Against measurements, the electronic value was 5% too high on average (41 crystals). The static one was a median of 5% off (43), but up to 60% too high where a mode is soft, and over three times too high in rutile.", "pressure_at_this_lattice_GPa": 0.3, "static_permittivity": 14.9, "electronic_permittivity": 3.55}, "structure": {"about": "As relaxed above. The first 33 atoms are the film's.", "cell_in_the_plane_A": [[4.059, 0.0], [0.0, 5.797]], "symbols": "La O F La O F La O F La O F La O F La O F La O F La O F La O F La O F La O F Ni Al Ni Al Ni Al Ni Al Ni Al Ni Al Ni Al Ni Al Ni Al Ni Al", "positions_A": "2.03 1.34 36.82; 0.00 0.20 36.94; 0.00 2.94 36.88; 4.06 4.61 35.03; 2.03 0.08 34.95; 2.03 2.95 34.92; 2.03 1.30 32.88; 4.06 5.84 32.92; 0.00 2.94 32.91; 0.00 4.57 30.89; 2.03 0.03 30.88; 2.03 2.93 30.87; 2.03 1.28 28.84; 0.00 0.03 28.85; 0.00 2.93 28.85; 0.00 4.57 26.81; 2.03 0.03 26.81; 2.03 2.92 26.81; 2.03 1.28 24.78; 0.00 0.03 24.78; 0.00 2.93 24.78; 0.00 4.57 22.74; 2.03 0.03 22.75; 2.03 2.93 22.75; 2.03 1.30 20.73; 0.00 0.03 20.70; 0.00 2.94 20.73; 0.00 4.58 18.64; 2.03 0.05 18.65; 2.03 2.98 18.79; 2.03 1.37 16.75; 0.00 5.78 16.45; 0.00 2.73 17.05; 2.03 1.27 6.14; 0.00 2.72 6.00; 0.00 1.27 8.09; 2.03 2.72 8.04; 2.03 1.27 10.07; 4.06 2.72 10.08; 0.00 1.24 12.05; 2.03 2.73 12.05; 2.03 1.25 13.92; 0.00 2.72 14.04; 2.03 4.17 6.14; 0.00 5.62 6.00; 0.00 4.17 8.09; 2.03 5.62 8.04; 2.03 4.17 10.05; 4.06 5.62 10.06; 0.00 4.20 12.06; 2.03 5.60 12.06; 2.03 4.18 13.96; 0.00 5.56 14.61"}, "run_times": ["structure search with the learned potential PET-MAD and D3 (53 atoms): 90 s on 16 vCPUs (AMD EPYC).", "r²SCAN+rVV10 relaxation of the stack in our DFT code (53 atoms): 294 s on 16 vCPUs (AMD EPYC).", "r²SCAN+rVV10 gating of the stack with frozen ions in our DFT code (53 atoms): 363 s on 16 vCPUs (Intel Xeon).", "r²SCAN+rVV10 gating of the stack with relaxed ions in our DFT code (53 atoms): 962 s on 16 vCPUs (AMD EPYC).", "r²SCAN+rVV10 dielectric response of the bulk crystal in our DFT code (6 atoms): 29 s on 16 vCPUs (AMD EPYC)."]}